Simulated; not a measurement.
{"formula": "RbGdMgTe3", "space_group": "Cmcm", "property": "refractive index and optical absorption", "method": {"name": "r²SCAN+rVV10 by independent particles, moved to HSE06's gap, without excitons, local fields, phonons or spin–orbit coupling", "program": "dft", "known_error": "We have no test on magnets, and in our tests on 54 other crystals with direct gaps over 1.2 eV, it missed the refractive index measured below the gap by 3% on average."}, "notes": ["In a magnet one shift for all transitions is crude, and those within an ion's own shell, which colour many such crystals, are missing. If p, d or f levels of Te form a band edge, spin–orbit coupling mixes them, which can brighten a weak or forbidden transition, though not one that parity forbids. r²SCAN+rVV10 misplaces the f levels of Gd, so the transitions from or to them are unreliable.", "Spin–orbit coupling, which is left out, narrows the band gap by an estimated 0.34 eV, and may move the onsets by as much. A solar cell's efficiency could be far from this one.", "The onsets share the error of HSE06's gap. In our tests on 150 semiconductors to which it gave 1 to 4 eV, HSE06 missed the measured gap by 0.3 eV on average, and was up to about 1 eV too narrow in ionic ones.", "The remaining notes are on the crystal's structure and ground state.", "The gap in r²SCAN+rVV10 is typically 20 to 30% too narrow, by our tests.", "With spin–orbit coupling a gap in r²SCAN+rVV10 is usually too narrow, so it needn't be nearer the real one than the gap without.", "r²SCAN+rVV10 can choose the wrong magnetic order, or give one to a crystal that really has none."], "caution": "The crystal's structure or ground state is in some doubt; see the notes after the results.", "values": {"refractive_index_at_long_wavelengths": 2.42, "electronic_permittivity": 5.87, "refractive_index_at_589_nm": 2.66, "refractive_index_at_589_nm_by_polarisation": {"along a": 2.77, "along b": 2.53, "along c": 2.69}, "birefringence_at_long_wavelengths": 0.133, "birefringence_at_589_nm": 0.241, "abbe_number": null, "onset_of_direct_absorption_at_1_per_μm_eV": 2.62, "onset_above_band_gap_eV": 0.25, "onset_of_direct_absorption_at_10_per_μm_eV": 2.86, "direct_absorption_at_589_nm_per_μm": 0, "efficiency_of_an_ideal_solar_cell_0.5_μm_thick_by_direct_absorption_percent": 9.5}, "structure": {"cell": {"a": 4.521, "b": 15.958, "c": 11.864}, "sites": [["Rb", "4c", 0, 0.2528, 0.25], ["Gd", "4a", 0, 0, 0], ["Mg", "4c", 0, 0.5374, 0.25], ["Te", "4c", 0, 0.9329, 0.25], ["Te", "8f", 0, 0.3706, 0.5542]], "relaxed_in": "r²SCAN+rVV10", "starting_structure": "a calculated one, made by putting other elements into a structure from the Materials Project or the Crystallography Open Database and relaxing it with the learned potential PET-OMat"}, "ground_state": {"method": "r²SCAN+rVV10", "program": "dft", "energy_above_hull_meV_per_atom": 9, "magnetic_order": "antiferromagnetic"}, "notes_on_the_results": {"notes": ["Every transition is moved up by 0.45 eV, which makes the least direct gap 2.47 eV, as in HSE06. The band gap in HSE06 is 2.37 eV, and without phonons nothing is absorbed between the two.", "The transition across r²SCAN+rVV10's least direct gap is forbidden or nearly so: its Kane energy 2|p|²/m is under 0.01 eV. The first transition at that point whose mean Kane energy is 1 eV or more lies 0.66 eV higher.", "The polarisations' onsets lie close together: their spread, from where one reaches 1 per μm to where all do, is 0.07 eV.", "Up to 9 eV, the mean ε₂, smoothed by 0.1 eV, has peaks of 6.7 at 4.3 eV and 8.8 at 5.5 eV.", "The mean index rises by 0.3228 from 656 to 486 nm, for an Abbe number of 5.2, which doesn't count, since the crystal absorbs at or near those wavelengths.", "Sunlight (AM1.5G) offers 8.0 mA/cm² above the band gap of 2.37 eV, of which a film 500 nm thick on a mirror, with no reflection at its front, absorbs 5.0 by direct transitions. With only the radiative loss of a perfect absorber with that gap, a film's efficiency would be 9.5%.", "The remaining notes are on the crystal's structure and ground state.", "The ground state's band edges weren't searched for again with spin–orbit coupling, so its gap with that may be too wide."]}, "run_times": {"this_property": ["HSE06 single point with band energies (24 atoms, 8 k-points, bands at 5 k-points, spin-polarised): 62 s on 32 vCPUs (AMD EPYC).", "PBEsol+U single point (24 atoms, 4 k-points, spin-polarised): 28 s on 4 vCPUs (Intel Xeon).", "HSE06 single point (24 atoms, 8 k-points, spin-polarised): 42 s on 32 vCPUs (Intel Xeon).", "r²SCAN+rVV10 single point with independent-particle optics (24 atoms, 48 k-points, 363 bands, k·p interpolation between the k-points, spin-polarised): 4.7 min on 16 vCPUs (AMD EPYC).", "r²SCAN+rVV10 single point with independent-particle optics (24 atoms, 48 k-points, 1 k-point for the optics, 97 empty bands, spin-polarised): 3.3 min on 16 vCPUs (AMD EPYC).", "Together these used 3.1 vCPU-hours."]}}